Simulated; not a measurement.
{"formula": "AgAsO2", "space_group": "C2", "property": "second-order optical susceptibility", "method": {"name": "r²SCAN perturbation theory to third order, for the electrons at low frequency with the ions held", "program": "The DFT code, with our own scripts for the figures over directions", "known_error": "In our tests on 17 crystals with gaps over 1.5 eV in r²SCAN, a main entry was typically 15% from the one measured with infrared light and at worst 3 times it, in NaNO₂, and small entries were far rougher."}, "notes": ["The response has local fields but no excitons, and keeps r²SCAN's own gap, which is about 2.8 eV on its k-mesh, though a mesh can miss the band edges.", "d is half of χ⁽²⁾, in Voigt's notation with x along a, y along b and z normal to both. Symmetry, and Kleinman's at low frequency, gives the entries that aren't listed, and all change sign in the inverted crystal.", "A powder's d is Kurtz and Perry's root mean square over orientations, which ignores phase matching. The largest d is a size, without its sign.", "The remaining notes are on the crystal's structure and ground state.", "r²SCAN puts Cu's and Ag's filled d levels too high, so such a compound's gap is typically 0.8 to 1.5 eV too narrow, and can close."], "values": {"powder_d_pm_per_V": 2.27, "largest_d_with_pump_and_harmonic_polarised_alike_pm_per_V": 3.72, "light_polarised_for_that_d": "at θ = 62° from z and φ = 45° from x", "d_pm_per_V": {"d16": 2.21, "d23": 1.6, "d22": 1.17, "d14": 1.06}, "refractive_indices_for_light_polarised": {"along b": 1.948, "at θ = 41° from z and φ = 180° from x": 2.025, "at θ = 49° from z and φ = 0° from x": 2.063}, "miller_ratio_pm_per_V": 0.08}, "structure": {"cell": {"a": 9.373, "b": 4.515, "c": 6.743, "beta": 110.75}, "sites": [["Ag", "4c", 0.1142, 0, 0.3272], ["As", "4c", 0.1657, 0.9406, 0.8324], ["O", "4c", 0.2131, 0.5579, 0.9033], ["O", "4c", 0.2255, 0.4964, 0.3197]], "relaxed_in": "r²SCAN", "starting_structure": "a calculated one from the Materials Project"}, "ground_state": {"method": "r²SCAN", "program": "dft", "energy_above_hull_meV_per_atom": 53, "magnetic_order": "none"}, "notes_on_the_results": {"notes": ["Miller's ratio is the powder's d over the cube of the mean linear susceptibility. The run bounds its own numerical error at 0.02 pm/V in an entry of d."]}, "run_times": {"this_property": ["r²SCAN DFPT Raman tensors and χ⁽²⁾ with their ground state (8 atoms, 100 k-points, further k-points of its own for the field's response): 50 s on 16 vCPUs (AMD EPYC)."]}}